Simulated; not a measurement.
{"formula": "Ti4SnTe8", "space_group": "F-43m", "property": "Mössbauer parameters", "of": {"nucleus": "119Sn"}, "method": {"name": "r²SCAN+rVV10", "program": "dft", "known_error": "In our tests its isomer shifts missed 27 measured ones by 0.12 mm/s on average, and its splittings were typically a quarter off, and too large for tin(II)."}, "notes": ["The parameters are for atoms at rest. Velocities are for the γ ray of 23.87 keV. The splitting has the sign of eQVzz, for the excited level's tabulated quadrupole moment Q of −132 mb (Stone, IAEA, INDC(NDS)-0833, 2021).", "The hyperfine field rests on the calculated magnetic order, leaves out its orbital and dipolar parts, and isn't given as a value. At Sb in Pd₂MnSb it was 15% too large (Phys. Rev. C 13, OSTI 7362589).", "The isomer shift is against CaSnO₃ or SnO₂, from the density at the nucleus by a straight line that is fitted to the measured shifts of 27 sites. How well it ranks similar crystals hasn't been tested.", "Spin–orbit coupling is left out, which can move the gradients at and beside Sn and Te. In our tests it moved some heavy elements' by next to nothing, and Bi's in Bi₂Se₃ by over half.", "The gradients are those of the magnetic state, whose order, uneven filling of the orbitals or slight distortion can give a site a gradient or an asymmetry that the structure's symmetry forbids.", "The remaining notes are on the crystal's structure and ground state.", "r²SCAN+rVV10 can give a metal moments that are too large, or that the real one lacks, and can choose the wrong order."], "caution": "The crystal's structure or ground state is in some doubt; see the notes after the results.", "values": {"sites": {"Sn": {"isomer_shift_mm_per_s": 2.23, "quadrupole_splitting_mm_per_s": 0.06, "Vzz_1e21_V_per_m2": -0.67, "asymmetry": 0, "Vzz_axis": "along ⟨100⟩", "contact_hyperfine_field_T": null}}}, "structure": {"cell": {"a": 11.419}, "sites": [["Ti", "16e", 0.3941, 0.3941, 0.3941], ["Sn", "4a", 0, 0, 0], ["Te", "16e", 0.1411, 0.1411, 0.1411], ["Te", "16e", 0.6298, 0.6298, 0.6298]], "relaxed_in": "r²SCAN+rVV10", "starting_structure": "a calculated one from the Alexandria database"}, "ground_state": {"method": "r²SCAN+rVV10", "program": "dft", "energy_above_hull_meV_per_atom": 50, "magnetic_order": "antiferromagnetic", "kind_of_order_is_decided_in_this_method": false}, "notes_on_the_results": {"notes": ["At Sn the calculation gives a contact hyperfine field of size 21.8 T.", "By Löwdin's projections, Sn's valence shell holds 1.48 s and 2.22 p electrons, of which the p orbital along the axis of Vzz holds 0.74 electrons, and the two across it 0.74 each on average. These counts move charge from anions to cations, so they compare only between sites with like neighbours, and to about 0.03 electron. In our tests an imbalance of under 0.2 electron followed the gradient poorly. In a few test crystals an s electron was worth about +3.6 mm/s of shift, and a p electron −0.4.", "The structure's symmetry would allow no gradient at Sn, but the magnetic order, or a distortion too slight to be shown, breaks that symmetry.", "The remaining notes are on the crystal's structure and ground state.", "The magnetic order is undecided, since the lowest states are too close to rank with confidence.", "In its magnetic order, a distortion strains the crystal by up to 0.2% and shifts atoms by up to 0.04 Å, which is averaged out in the structure that is given."]}, "run_times": {"this_property": ["r²SCAN+rVV10 single point with electric field gradients, 2 runs (26 atoms, spin-polarised): 1.9 min (72 k-points) and 2.6 min (150 k-points) on 16 vCPUs (Intel Xeon).", "r²SCAN+rVV10 single point (26 atoms, 108 k-points, spin-polarised): 78 s on 16 vCPUs (AMD EPYC).", "Together these used 94 vCPU-minutes."]}}